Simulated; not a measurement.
{"formula": "SrMg2As2", "space_group": "P-3m1", "property": "point defect", "of": {"defect": "Li on Sr's site"}, "method": {"name": "r²SCAN+rVV10 supercell at one k-point, searched from several starting structures in PBEsol, corrected for its size, and set against HSE06's band edges", "program": "VASP 6.6.1, with our DFT code for the band edges and the permittivity, and pydefect 0.10.1 for the correction", "known_error": "Twenty-four acceptors' levels were 0.26 eV from measured ones on average, and mostly too deep; formation energies were 0.5 eV off for Schottky and Frenkel pairs, nearly all in halides, and a like calculation of neutral oxygen vacancies was 0.8 eV off."}, "notes": ["Charges from +1 to −1 were calculated, in a supercell of 50 atoms whose images lie 10.6 Å apart. There, at one mean-value k-point, away from Γ, VASP relaxed nine defect structures with PBEsol, and then, with r²SCAN+rVV10, the best at each charge that the defect held. A relaxation stops, often at its first step in the second functional, once it is predicted to gain under 4 meV more in the first or 8 meV in the second, and that gain is counted. One that runs out of steps may have up to 50 meV left. The size correction (after Kumagai and Oba) uses a static permittivity of 12.4 to 14.2 by axis.", "Only the nearest neighbours are listed, so longer bonds may be left out.", "The remaining notes are on the crystal's structure and ground state.", "The gap in r²SCAN+rVV10 is typically 20 to 30% too narrow, by our tests."], "caution": "Some of these results are doubtful; see the notes after them.", "structure": {"cell": {"a": 4.401, "c": 7.385}, "sites": [["Sr", "1a", 0, 0, 0], ["Mg", "2d", "1/3", "2/3", 0.3715], ["As", "2d", "1/3", "2/3", 0.738]], "relaxed_in": "r²SCAN+rVV10", "starting_structure": "a calculated one from the Materials Project"}, "values": {"host_band_gap_eV": 1.95, "stable_charges": [0, -1], "transition_levels": [{"charges": "0/-1", "above_valence_band_eV": 0.05, "below_conduction_band_eV": 1.9, "kind": "shallow acceptor"}], "formation_energy_with_fermi_level_at_valence_band_top_eV": {"0": 1.41, "-1": 1.46}, "formation_energy_with_fermi_level_in_mid_gap_eV": 0.49, "growth_for_these_energies": {"favours_the_defect": "most", "chemical_potentials_from_elements_at_0_K_eV": {"Li": -1.33, "Sr": -3.16}, "in_equilibrium_with": ["solid Mg₃As₂ from the Materials Project", "solid MgAs₄ from the Materials Project", "solid LiMgAs from the Materials Project"]}}, "ground_state": {"method": "r²SCAN+rVV10", "program": "our DFT code", "energy_above_hull_meV_per_atom": 0, "magnetic_order": "none"}, "notes_on_the_results": {"notes": ["Aligned by the mean electrostatic potential, HSE06's valence-band top lies 0.21 eV below r²SCAN+rVV10's, and its conduction-band bottom 0.06 eV above r²SCAN+rVV10's, whose gap is 1.68 eV with the supercell's settings. Unless it is said below, a deep level stays put while those edges move, so its depth changes by that edge's shift.", "The level (0/−1) is shallow: no deeper state of its hole was found by a search that began in PBEsol, and a hydrogen-like model with a calculated band mass of 0.62 free-electron masses binds it by roughly 0.05 eV.", "At a charge of −1, it has 6 As at 3.16 to 3.21 Å and 6 Mg at 3.66 to 3.71 Å, where Sr had 6 As at 3.19 Å and 6 Mg at 3.74 Å.", "With the Fermi level at the valence-band top, the formation energy is 2.35 eV at a charge of +1. By these runs that charge is never stable, and in a larger cell the defect may not keep it.", "With the Fermi level less than 0.49 eV below the conduction-band bottom its energy is below zero, so it would form until it had pushed the Fermi level back."]}, "run_times": {"this_property": ["Our DFT code, r²SCAN single point, 2 runs (5 atoms): 6 s (75 k-points) and 7 s (375 k-points) on 4 vCPUs (AMD EPYC).", "Our DFT code, r²SCAN single point with band energies, 2 runs (5 atoms, 75 k-points): 7 s (bands at 25 k-points) and 9 s (bands at 69 k-points) on 4 vCPUs (AMD EPYC).", "Our DFT code, HSE06 single point with band energies (5 atoms, 75 k-points, bands at 4 k-points): 20 s on 16 vCPUs (AMD EPYC).", "Our DFT code, r²SCAN single point with band energies (5 atoms, 196 k-points, bands at 4 k-points): 6 s on 4 vCPUs (AMD EPYC).", "Our DFT code, r²SCAN DFPT Γ-point phonons, permittivity and Born charges with their ground state (5 atoms, 144 k-points, 320-point k-mesh for the density and further k-points of its own for the field's response): 20 s on 16 vCPUs (AMD EPYC).", "pydefect, finite-size charge corrections, 8 runs: 2 to 3 s each on 4 vCPUs (AMD EPYC), summing to 17 s.", "Its runs, timed or not, include those on the perfect crystal, and any on an element, but not those behind its hull of competing phases."]}}